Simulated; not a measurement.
{"formula": "K2Cr3Cl2F6", "space_group": "P2_1/c", "property": "Bader charges", "method": {"name": "r²SCAN+U (U = 1 eV on Cr), with Bader's analysis of the density", "program": "our DFT code", "known_error": "In our tests on over 100 crystals, our DFT code's and VASP's mean charges of an element differed by 0.01 e in the median, and by about 0.3 e at most, in perchlorates, where our DFT code's match a calculation with all the electrons."}, "notes": ["A Bader charge is not an oxidation state: in a salt it's usually smaller, and in an alloy it also counts how the atoms share the space.", "Our own script averages the atoms' charges, and gives any maximum of the density on a bond between two like atoms of a non-metal or metalloid to those atoms.", "The remaining notes are on the crystal's structure and ground state.", "In our tests on five chlorides and bromides, the gap in r²SCAN with a U was up to 1.5 eV too narrow. We have tested no fluoride, whose gap may be several eV too narrow.", "r²SCAN+U can choose the wrong magnetic order, or give one to a crystal that really has none."], "caution": "The crystal's structure or ground state is in some doubt; see the notes after the results.", "structure": {"cell": {"a": 6.574, "b": 11.192, "c": 7.419, "beta": 122.76}, "sites": [["K", "4e", 0.3013, 0.0491, 0.6405], ["Cr", "2a", 0, 0, 0], ["Cr", "4e", 0.1585, 0.7463, 0.2761], ["Cl", "4e", 0.3374, 0.1701, 0.0333], ["F", "4e", 0.0533, 0.5832, 0.2911], ["F", "4e", 0.1372, 0.6864, 0.0129], ["F", "4e", 0.259, 0.5924, 0.7451]], "relaxed_in": "r²SCAN+U (U = 1 eV on Cr)", "starting_structure": "a measured one from the Crystallography Open Database"}, "values": {"mean_charges_e": {"K": 0.89, "Cr": 1.56, "Cl": -0.82, "F": -0.8}, "mean_basin_volumes_Å3": {"K": 19.7, "Cr": 11.5, "Cl": 33.4, "F": 14.6}}, "ground_state": {"method": "r²SCAN+U", "program": "our DFT code", "energy_above_hull_meV_per_atom": 0, "magnetic_order": "antiferromagnetic"}, "notes_on_the_results": {"notes": ["The remaining notes are on the crystal's structure and ground state.", "The lowest calculated mixture of competing phases rests on the fitted energy of Cr, with which that metal's compounds are usually off by 0.1 eV for each of its atoms, and seldom by over 0.3. Alloys and other metal-rich compounds of Cr are left out in r²SCAN+U, and one of them might lower the mixture."]}, "run_times": {"this_property": ["Our DFT code, r²SCAN+U single point with Bader charges (52 atoms, 48 k-points, spin-polarised): 3.1 min on 16 vCPUs (AMD EPYC)."]}}